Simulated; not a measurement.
{"formula": "CsPbCl3", "space_group": "Pm-3m", "property": "the gap in a hybrid made for molecules, with unscreened exchange at long range", "method": {"name": "a long-range corrected hybrid, starting from the crystal as relaxed in r²SCAN+rVV10", "program": "dft", "settings": {"hybrid": "CAM-B3LYP"}, "run_in": "CAM-B3LYP", "as_run": ["The DFT code calculated the crystal as relaxed in r²SCAN+rVV10, with no atom moved, in CAM-B3LYP, which has 19% exact exchange at short range and 65% at long range, with parameters fitted to molecules."], "in_general": "CAM-B3LYP (Yanai et al., 2004) and LC-ωPBE (Vydrov and Scuseria, 2006) lack a crystal's screening. Spin–orbit coupling and zero-point motion are left out. Allowing for those, in our tests CAM-B3LYP's gaps were 1 to 3 eV too wide in semiconductors and main-group oxides, and LC-ωPBE's 4 to 5, reaching 5 and 7 with partly filled d shells. CAM-B3LYP was within about 1 eV in alkali halides and alkaline-earth fluorides. The DFT code gives the levels and the moments. Our own scripts find the band edges, taking levels between the k-mesh's points from a like hybrid of shorter range.", "caveats": ["Spin–orbit coupling, which is left out, may narrow this gap. In our tests on 186 insulators with lead, pooled over methods from PBE and r²SCAN to hybrids and G₀W₀, it took 0.3 eV off the gap in the median, and up to 1.4."]}, "notes": ["The DFT code calculated the crystal as relaxed in r²SCAN+rVV10, with no atom moved, in CAM-B3LYP, which has 19% exact exchange at short range and 65% at long range, with parameters fitted to molecules."], "structure": {"cell": {"a": 5.627}, "sites": [["Cs", "1a", 0, 0, 0], ["Pb", "1b", 0.5, 0.5, 0.5], ["Cl", "3c", 0, 0.5, 0.5]], "relaxed_in": "r²SCAN+rVV10", "starting_structure": "a calculated one from the Materials Project"}, "values": {"band_gap_by_CAM-B3LYP_in_eV": 5.18}, "notes_on_the_results": {"notes": ["Band gap (CAM-B3LYP): 5.18 eV, direct, at R. Spin–orbit coupling, which is left out, may narrow this gap. In our tests on 186 insulators with lead, pooled over methods from PBE and r²SCAN to hybrids and G₀W₀, it took 0.3 eV off the gap in the median, and up to 1.4. r²SCAN+rVV10's own gap is 2.31 eV, and direct."]}, "run_times": {"this_calculation": ["CAM-B3LYP single point (5 atoms, 54 k-points): 8 s on 16 vCPUs (AMD EPYC)."]}}